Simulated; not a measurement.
{"formula": "B2S2O9", "space_group": "C2", "property": "electric field gradients and quadrupole couplings", "method": {"name": "r²SCAN+rVV10", "program": "dft", "known_error": "In our tests on 74 crystals, 83 quadrupole couplings of various elements lay typically 10% from the measured ones, and within 25% four times in five, though small ones can be far off."}, "notes": ["The gradients are for atoms at rest. Vzz is the tensor's principal value of largest size. A coupling is the size of eQVzz/h, for the isotope's tabulated quadrupole moment Q (Stone, IAEA, INDC(NDS)-0833, 2021). A site's number counts its element's sites in the structure's order.", "The remaining notes are on the crystal's structure and ground state.", "The gap in r²SCAN+rVV10 is typically 20 to 30% too narrow, by our tests."], "structure": {"cell": {"a": 7.769, "b": 4.151, "c": 8.459, "beta": 95.16}, "sites": [["B", "4c", 0.0019, 0, 0.8536], ["S", "4c", 0.1679, 0.4986, 0.7291], ["O", "2a", 0, 0.8552, 0], ["O", "4c", 0.0361, 0.7659, 0.7253], ["O", "4c", 0.1321, 0.2671, 0.8615], ["O", "4c", 0.166, 0.1614, 0.208], ["O", "4c", 0.1685, 0.3501, 0.5798]], "relaxed_in": "r²SCAN+rVV10", "starting_structure": "a calculated one from the Materials Project"}, "values": {"sites": {"B": {"Vzz_1e21_V_per_m2": -1.16, "asymmetry": 0.05, "Vzz_axis": "towards a neighbouring O", "isotope": "11B", "quadrupole_coupling_size_MHz": 1.14, "highest_NQR_line_MHz": 0.571}, "S": {"Vzz_1e21_V_per_m2": -5.68, "asymmetry": 0.21, "isotope": "33S", "quadrupole_coupling_size_MHz": 9.54, "highest_NQR_line_MHz": 4.8}, "O1": {"Vzz_1e21_V_per_m2": 11.3, "asymmetry": 0.35, "isotope": "17O", "quadrupole_coupling_size_MHz": 6.99, "highest_NQR_line_MHz": 2.05}, "O2": {"Vzz_1e21_V_per_m2": 16.1, "asymmetry": 0.32, "isotope": "17O", "quadrupole_coupling_size_MHz": 9.95, "highest_NQR_line_MHz": 2.93}, "O3": {"Vzz_1e21_V_per_m2": 15.8, "asymmetry": 0.38, "isotope": "17O", "quadrupole_coupling_size_MHz": 9.75, "highest_NQR_line_MHz": 2.85}, "O4": {"Vzz_1e21_V_per_m2": 15.8, "asymmetry": 0.44, "isotope": "17O", "quadrupole_coupling_size_MHz": 9.79, "highest_NQR_line_MHz": 2.84}, "O5": {"Vzz_1e21_V_per_m2": 11.5, "asymmetry": 0.1, "isotope": "17O", "quadrupole_coupling_size_MHz": 7.14, "highest_NQR_line_MHz": 2.14}}}, "ground_state": {"method": "r²SCAN+rVV10", "program": "dft", "energy_above_hull_meV_per_atom": 0, "magnetic_order": "none"}, "notes_on_the_results": {"notes": ["By Löwdin's projections, B's p orbital along the axis of Vzz holds 0.60 electrons, and the two across it 0.56 each on average. These counts move charge from anions to cations, so they compare only between sites with like neighbours, and to about 0.03 electron. So small an imbalance says little about the gradient."]}, "run_times": {"this_property": ["r²SCAN+rVV10 single point with electric field gradients (13 atoms, 300 k-points): 6 s on 16 vCPUs (AMD EPYC).", "r²SCAN+rVV10 single point (13 atoms, 300 k-points): 7 s on 16 vCPUs (AMD EPYC).", "Together these used 3.5 vCPU-minutes."]}}